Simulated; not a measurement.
{"property": "hyperfine couplings of a paramagnetic defect, as ESR and ENDOR would see them", "host": "rutile SnO₂", "formula": "SnO2", "defect": "Tc on a site of Sn", "symbol": "Tc_Sn", "charge": 1, "spin_S": "1", "method": "Every coupling is calculated by DFT, and not measured, in the plane-wave PAW program VASP 6.6.1 (a patched build), with the tensors as in Szász, Hornos, Marsman and Gali (Phys. Rev. B 88, 075202). Each is under its method's name: the screened hybrid HSE06; DD-PBE0, an unscreened hybrid with a share of 1/ε∞ = 0.243 of exact exchange (with ε∞ from r²SCAN in our DFT code); the meta-GGA r²SCAN; or the GGA PBEsol. With less exact exchange a trapped carrier tends to spread further. The cell has 120 sites, on r²SCAN's lattice from our DFT code, with the Γ point alone, a cutoff of 400 eV and the PAW files O, Sn_d_GW and Tc_sv_GW. The starting structure and the spin came from an earlier search over sites, shapes and spins, in r²SCAN and HSE06 in our DFT code. HSE06 relaxed it at that spin, aiming at forces under 0.05 eV/Å. Each method was then made self-consistent at that one structure and spin, from HSE06's orbitals. The contact term includes VASP's perturbative term for the core's polarisation at O and Tc, which VASP finds with a GGA's potential in every method. It leaves out the frozen core's polarisation at Sn. No zero-field splitting is given, since this method can't give one for spins on heavier atoms or on separate anions. The calculation is scalar-relativistic, with no spin–orbit coupling, and so has no g shift and no orbital term. It has no vibrations either. Nuclear spins, moments and abundances are from EasySpin's table, after Stone (IAEA INDC(NDS)-0658 and 0650).", "lab_check": "For transition-metal guests' own nuclei, the method missed its check against 28 measured couplings: HSE06's median error in a coupling's size was 39%, with 8 within 30%. DD-PBE0's was 39%, r²SCAN's 51% and PBEsol's 48%. Even the 16 d³ and d⁵ ions of V to Fe, which have little orbital moment, were all too small in size in HSE06, by 30 to 57%. The 5 d⁷ and d⁸ ions of Co, Ni and Cu, whose orbital term is left out, were all too large, by 15 to 216%. For nuclei other than transition-metal guests' own, the method passed its check against 73 measured couplings of 45 centres: HSE06's median error in a coupling's size was 7%, with 65 within 30%. DD-PBE0's was 7%, r²SCAN's 10% and PBEsol's 19%. HSE06's median error in 16 measured quadrupole couplings' sizes was 8%, and 58 of 71 centres had the point group of their source's model. Signs weren't checked, and many of the measured values were read from abstracts or from others' tables. Another 8 measured centres have no finished calculation.", "known_error": "In tests in HSE06 on a few centres, the largest coupling of the atom with the most spin changed by up to 7% in a cell twice as large (5 centres, in SiC, AlN, Si₃N₄ and HfO₂), by up to 3% with a higher cutoff and finer grids (9 centres), and by under 1% when relaxed further (10). In the first two of those tests, weaker couplings changed by up to 11% and 6%. All of those were at the Γ point. For five more centres in smaller cells of InGaZnO₄, In₂O₃ and ZnO, three of them at a mean-value point, the higher cutoff and finer grids changed none by over 4%. In narrower gaps the spin reaches further, and the errors are larger: for Se⁺ in Si, in PBEsol, 512 sites on a mesh changed the nearest Si's coupling by about 20%, and a weaker one by over a factor of two. Each PAW file was tested on a few small radicals or free ions, against all-electron X2C in PySCF in the same functional, with the coupling's operator by our own code. Each isotope below has VASP's error in a for the worst test with s-like spin, and for the worst with pure p or d spin, whose a comes from polarisation alone, where there was such a test. Those errors are percentages of the all-electron HSE06 value, and a positive one lies on the side away from zero. With p or d spin, much of r²SCAN's and PBEsol's difference from HSE06 in a is this error in the core's treatment, so b and the atoms' spins compare the functionals more fairly. The field gradients weren't tested in that way. Quadrupole couplings of B, Zn, Ga, Ge and In may be somewhat off. Searching 47 defects again, with three times the random moves, found a state that was over 0.1 eV lower at 5 of their 154 stable charges (3%), all in oxides.", "definitions": "Couplings are for H = S·A·I, with the state's whole spin S, and include the sign of the isotope's magnetic moment. The isotropic part a is the contact term. The axial part b is half of the dipolar principal value of largest size, so an axial tensor has a + 2b along its axis and a − b across it. At g = 2, 28.0 MHz splits a line by 1 mT. Vzz is the electric field gradient's principal value of largest size, and η is |Vxx − Vyy|/|Vzz|. In the methods other than HSE06, b and Vzz are from the principal values whose axes lie nearest to HSE06's. An atom's spin is the net spin, in electrons, of all the space that is nearer to it than to any other atom, so a vacancy's is shared among its neighbours. The parts by angular momentum are those within its PAW sphere, which misses much of a diffuse orbital and can take in some of a neighbour's. Places are in Å from the defect's middle. They and the axes are in the Cartesian frame of the primitive cell below. A small v is a vacancy.", "notes": ["Spin lies in the d shell of Tc. Except in high-spin d⁵ and octahedral d³, the missing orbital term can change its couplings by up to a factor of three, or even their sign."], "structure_in_HSE06": {"in_words": "One Tc lies on a 6-fold site of Sn, with 6 O at 1.94 to 1.99 Å.", "atoms_as_element_x_y_z_spin": ["Tc 0.00 0.00 0.00 1.62", "O -1.37 -1.37 0.00 0.01", "O -0.88 0.89 -1.49 0.04", "O 1.38 1.38 0.00 0.01", "O 0.89 -0.89 1.49 0.04", "O 0.90 -0.90 -1.53 0.08", "O -0.90 0.90 1.53 0.08"]}, "spin_on_all_atoms_by_element": {"HSE06": {"O": 0.33, "Sn": 0.06, "Tc": 1.61}, "DD-PBE0": {"O": 0.33, "Sn": 0.06, "Tc": 1.61}, "r²SCAN": {"O": 0.35, "Sn": 0.07, "Tc": 1.58}, "PBEsol": {"O": 0.47, "Sn": 0.08, "Tc": 1.45}}, "isotopes": {"⁹⁹Tc": {"I": "9/2", "γ/2π_MHz/T": 9.629, "Q_barn": -0.129, "natural_abundance_percent": 0.0, "tests_on_radicals": {"with pure d spin": {"all_electron_a_in_HSE06_MHz": -621, "VASP's_error_percent": {"HSE06": 1, "r²SCAN": 2, "PBEsol": 0}}}}, "¹¹⁹Sn": {"I": "1/2", "γ/2π_MHz/T": -15.966, "natural_abundance_percent": 8.59, "tests_on_radicals": {"with s-like spin": {"all_electron_a_in_HSE06_MHz": -4108, "VASP's_error_percent": {"HSE06": -2, "r²SCAN": -3, "PBEsol": 4}}, "with pure p spin": {"all_electron_a_in_HSE06_MHz": -1134, "VASP's_error_percent": {"HSE06": -9, "r²SCAN": -22, "PBEsol": 8}}, "VASP's_error_in_b_in_HSE06_percent": 0}}, "¹⁷O": {"I": "5/2", "γ/2π_MHz/T": -5.774, "Q_barn": -0.0256, "natural_abundance_percent": 0.038, "tests_on_radicals": {"with s-like spin": {"all_electron_a_in_HSE06_MHz": -275, "VASP's_error_percent": {"HSE06": 3, "r²SCAN": 15, "PBEsol": 6}}, "with pure p spin": {"all_electron_a_in_HSE06_MHz": -58.8, "VASP's_error_percent": {"HSE06": 5, "r²SCAN": 69, "PBEsol": 19}}, "VASP's_error_in_b_in_HSE06_percent": 2}}}, "about_the_shells": "No symmetry was imposed on the runs. The approximate point group has those of the crystal's operations that keep the nearby atoms within 0.07 Å (0.2 Å in a flexible network, if its bonds match), and the main spins and their couplings within 15%, in HSE06 or on a mesh if one was run. Spins and tensors are averaged over it, since the supercell and its k-point often have less symmetry than the defect. Where they split like nuclei by more than that, the group found is too low. A shell is the nuclei of one element that lie about as far from the defect's middle and whose principal values match within about 5% of the largest, by symmetry or by chance. Its values are their mean, and its place, neighbours and axis are those of one of them. Only the defect's own atoms, those with the most spin and the most strongly coupled are given, and none that lies nearly as close to the defect's image in the next cell. The values are for one frozen structure, whose spin can be gathered on fewer atoms than ESR finds. A real centre that hops or tunnels between like distortions shows their average, and one on another of the host's sites may differ.", "approximate_point_group": "C2h", "shells": [{"nucleus": "⁹⁹Tc", "count": 1, "role": "the defect's own and the one with the most spin in HSE06", "place_Å": "0.00 0.00 0.00", "neighbours": "6 O at 1.94 to 1.99 Å", "spin_on_each_atom": {"HSE06": 1.615, "DD-PBE0": 1.612, "r²SCAN": 1.579, "PBEsol": 1.452}, "spin_in_its_sphere_in_HSE06": {"s": 0.008, "p": 0.006, "d": 1.561, "f": 0.002}, "isotropic_a_MHz": {"HSE06": -305, "DD-PBE0": -317, "r²SCAN": -296, "PBEsol": -182}, "core's_part_of_a_in_HSE06_MHz": -83.0, "axial_b_MHz": {"HSE06": 60.4, "DD-PBE0": 60.4, "r²SCAN": 53.7, "PBEsol": 54.4}, "principal_values_in_HSE06_MHz": [-371, -359, -184], "axis_of_b_in_HSE06": "-0.27 0.27 0.93", "quadrupole_coupling_eQVzz/h_MHz": {"HSE06": 50.7, "DD-PBE0": 50.5, "r²SCAN": 45.8, "PBEsol": 45.7}, "η_in_HSE06": 0.63}, {"nucleus": "¹¹⁹Sn", "count": 2, "place_Å": "-0.01 0.01 3.20", "from_the_nearest_atom_with_the_most_spin_Å": 3.2, "neighbours": "6 O at 2.05 to 2.13 Å", "spin_on_each_atom": {"HSE06": 0.014, "DD-PBE0": 0.014, "r²SCAN": 0.017, "PBEsol": 0.021}, "spin_in_its_sphere_in_HSE06": {"s": 0.013, "p": 0.008, "d": 0.002, "f": 0.001}, "isotropic_a_MHz": {"HSE06": -302, "DD-PBE0": -304, "r²SCAN": -392, "PBEsol": -483}, "axial_b_MHz": {"HSE06": -7.93, "DD-PBE0": -7.97, "r²SCAN": -7.81, "PBEsol": -8.74}, "principal_values_in_HSE06_MHz": [-318, -294, -294], "axis_of_b_in_HSE06": "-0.04 0.04 1.00"}, {"nucleus": "¹¹⁹Sn", "count": 2, "place_Å": "2.39 -2.39 1.59", "from_the_nearest_atom_with_the_most_spin_Å": 3.74, "neighbours": "6 O at 2.05 to 2.13 Å", "spin_on_each_atom": {"HSE06": 0.003, "DD-PBE0": 0.003, "r²SCAN": 0.004, "PBEsol": 0.004}, "spin_in_its_sphere_in_HSE06": {"s": 0.002, "p": 0.002, "d": 0.001}, "isotropic_a_MHz": {"HSE06": -42.1, "DD-PBE0": -42.7, "r²SCAN": -54.5, "PBEsol": -56.4}, "axial_b_MHz": {"HSE06": -2.57, "DD-PBE0": -2.6, "r²SCAN": -2.71, "PBEsol": -2.95}, "principal_values_in_HSE06_MHz": [-47.2, -39.7, -39.4], "axis_of_b_in_HSE06": "-0.69 0.69 -0.19"}, {"nucleus": "¹¹⁹Sn", "count": 4, "place_Å": "2.38 2.37 -1.61", "from_the_nearest_atom_with_the_most_spin_Å": 3.73, "neighbours": "6 O at 2.05 to 2.14 Å", "spin_on_each_atom": {"HSE06": 0.003, "DD-PBE0": 0.003, "r²SCAN": 0.004, "PBEsol": 0.005}, "spin_in_its_sphere_in_HSE06": {"s": 0.002, "p": 0.002, "d": 0.002}, "isotropic_a_MHz": {"HSE06": -35.0, "DD-PBE0": -35.2, "r²SCAN": -54.9, "PBEsol": -79.6}, "axial_b_MHz": {"HSE06": -2.78, "DD-PBE0": -2.78, "r²SCAN": -2.97, "PBEsol": -3.18}, "principal_values_in_HSE06_MHz": [-40.6, -32.3, -32.2], "axis_of_b_in_HSE06": "0.53 0.60 -0.59"}, {"nucleus": "¹¹⁹Sn", "count": 2, "place_Å": "-2.38 2.39 1.60", "from_the_nearest_atom_with_the_most_spin_Å": 3.73, "neighbours": "6 O at 2.06 to 2.10 Å", "spin_on_each_atom": {"HSE06": 0.002, "DD-PBE0": 0.002, "r²SCAN": 0.003, "PBEsol": 0.003}, "spin_in_its_sphere_in_HSE06": {"s": 0.001, "p": 0.001, "d": 0.001}, "isotropic_a_MHz": {"HSE06": -31.7, "DD-PBE0": -32.0, "r²SCAN": -38.8, "PBEsol": -40.7}, "axial_b_MHz": {"HSE06": -1.79, "DD-PBE0": -1.8, "r²SCAN": -1.84, "PBEsol": -1.98}, "principal_values_in_HSE06_MHz": [-35.3, -30.0, -29.9], "axis_of_b_in_HSE06": "0.69 -0.69 -0.24"}, {"nucleus": "¹⁷O", "count": 2, "place_Å": "-0.90 0.90 1.53", "from_the_nearest_atom_with_the_most_spin_Å": 1.99, "neighbours": "1 Tc at 1.99 Å and 2 Sn at 2.09 to 2.10 Å", "spin_on_each_atom": {"HSE06": 0.084, "DD-PBE0": 0.085, "r²SCAN": 0.089, "PBEsol": 0.095}, "spin_in_its_sphere_in_HSE06": {"s": 0.001, "p": 0.046}, "isotropic_a_MHz": {"HSE06": -1.77, "DD-PBE0": -1.89, "r²SCAN": -5.75, "PBEsol": -1.21}, "core's_part_of_a_in_HSE06_MHz": 4.13, "axial_b_MHz": {"HSE06": -4.48, "DD-PBE0": -4.49, "r²SCAN": -4.21, "PBEsol": -4.36}, "principal_values_in_HSE06_MHz": [-10.7, 5.41, 0.0], "axis_of_b_in_HSE06": "0.71 0.71 0.00", "quadrupole_coupling_eQVzz/h_MHz": {"HSE06": 5.9, "DD-PBE0": 5.89, "r²SCAN": 5.53, "PBEsol": 5.35}, "η_in_HSE06": 0.16}, {"nucleus": "¹⁷O", "count": 2, "place_Å": "1.38 1.38 0.00", "from_the_nearest_atom_with_the_most_spin_Å": 1.95, "neighbours": "1 Tc at 1.95 Å and 2 Sn at 2.14 Å", "spin_on_each_atom": {"HSE06": 0.005, "DD-PBE0": 0.006, "r²SCAN": 0.006, "PBEsol": 0.015}, "spin_in_its_sphere_in_HSE06": {"s": -0.001, "p": -0.016}, "isotropic_a_MHz": {"HSE06": 2.88, "DD-PBE0": 2.72, "r²SCAN": 0.97, "PBEsol": 2.14}, "core's_part_of_a_in_HSE06_MHz": -1.1, "axial_b_MHz": {"HSE06": -3.45, "DD-PBE0": -3.42, "r²SCAN": -3.15, "PBEsol": -2.61}, "principal_values_in_HSE06_MHz": [9.7, -4.01, 2.96], "quadrupole_coupling_eQVzz/h_MHz": {"HSE06": 3.55, "DD-PBE0": 3.54, "r²SCAN": 3.26, "PBEsol": 3.25}, "η_in_HSE06": 0.6}, {"nucleus": "¹⁷O", "count": 4, "place_Å": "1.45 1.45 3.19", "from_the_nearest_atom_with_the_most_spin_Å": 3.79, "neighbours": "3 Sn at 2.05 to 2.08 Å", "spin_on_each_atom": {"HSE06": 0.009, "DD-PBE0": 0.009, "r²SCAN": 0.011, "PBEsol": 0.014}, "spin_in_its_sphere_in_HSE06": {"s": 0.001, "p": 0.007}, "isotropic_a_MHz": {"HSE06": -4.0, "DD-PBE0": -4.01, "r²SCAN": -4.97, "PBEsol": -6.4}, "core's_part_of_a_in_HSE06_MHz": 0.56, "axial_b_MHz": {"HSE06": -0.6, "DD-PBE0": -0.61, "r²SCAN": -0.67, "PBEsol": -0.81}, "principal_values_in_HSE06_MHz": [-5.21, -3.78, -3.01], "axis_of_b_in_HSE06": "0.67 0.63 0.40", "quadrupole_coupling_eQVzz/h_MHz": {"HSE06": 6.69, "DD-PBE0": 6.68, "r²SCAN": 6.42, "PBEsol": 6.57}, "η_in_HSE06": 0.18}], "agreement_between_methods": {"about": "Each is against HSE06. The overlap is 1 − Σ|s − s′|/Σ(|s| + |s′|) over all atoms, and is 1 where their spins are the same. The counts and the mean are over the shells above that have a principal value of 5 MHz or more in HSE06, and the mean is of the changes' sizes, in the principal value whose axis lies nearest to that of HSE06's largest. DD-PBE0 has nearly HSE06's share of exact exchange in this host, so their agreement is little test.", "DD-PBE0": {"overlap_of_the_atoms'_spins": 1.0, "shells_with_the_same_sign_of_a": "8 of 8", "same_strongest_shell": true, "mean_change_in_the_largest_principal_value_percent": 1}, "r²SCAN": {"overlap_of_the_atoms'_spins": 0.98, "shells_with_the_same_sign_of_a": "8 of 8", "same_strongest_shell": false, "mean_change_in_the_largest_principal_value_percent": 26}, "PBEsol": {"overlap_of_the_atoms'_spins": 0.92, "shells_with_the_same_sign_of_a": "8 of 8", "same_strongest_shell": false, "mean_change_in_the_largest_principal_value_percent": 43}}, "host_crystal": {"space_group": "P4_2/mnm", "primitive_cell_Å": ["0.0000 0.0000 3.2007", "4.7596 0.0000 0.0000", "0.0000 4.7596 0.0000"], "supercell_matrix": [[-2, 2, -1], [2, -1, -2], [-2, -2, 1]], "nearest_image_Å": 12.4}, "run_times": ["a rough start in PBEsol or PBEsol+U, an HSE06 relaxation, and the couplings in HSE06 and then in the three other methods, in VASP (120 atoms): 6,323 s on 16 vCPUs (AMD EPYC)."]}